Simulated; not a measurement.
{"formula": "Cs2RbBAs2", "space_group": "C2/c", "property": "Bader charges", "method": {"name": "r²SCAN+rVV10, with Bader's analysis of the density", "program": "our DFT code", "known_error": "In our tests on over 100 crystals, our DFT code's and VASP's mean charges of an element differed by 0.01 e in the median, and by about 0.3 e at most, in perchlorates, where our DFT code's match a calculation with all the electrons."}, "notes": ["A Bader charge is not an oxidation state: in a salt it's usually smaller, and in an alloy it also counts how the atoms share the space.", "Our own script averages the atoms' charges, and gives any maximum of the density on a bond between two like atoms of a non-metal or metalloid to those atoms.", "The remaining notes are on the crystal's structure and ground state.", "The gap in r²SCAN+rVV10 is typically 20 to 30% too narrow, by our tests."], "values": {"mean_charges_e": {"Cs": 0.72, "Rb": 0.78, "B": -0.28, "As": -0.98}, "mean_basin_volumes_Å3": {"Cs": 40.2, "Rb": 31.2, "B": 15.6, "As": 45.6}}, "structure": {"cell": {"a": 9.725, "b": 9.861, "c": 9.864, "beta": 110.8}, "sites": [["Cs", "8f", 0.1985, 0.052, 0.4824], ["Rb", "4e", 0, 0.648, 0.25], ["B", "4e", 0, 0.2921, 0.25], ["As", "8f", 0.1249, 0.2888, 0.1433]], "relaxed_in": "r²SCAN+rVV10", "starting_structure": "a calculated one, made by putting other elements into a structure from the Materials Project or the Crystallography Open Database and relaxing it with the learned potential PET-OMat"}, "ground_state": {"method": "r²SCAN+rVV10", "program": "our DFT code", "energy_above_hull_meV_per_atom": 9, "magnetic_order": "none"}, "run_times": {"this_property": ["Our DFT code, r²SCAN+rVV10 single point with Bader charges (12 atoms, 96 k-points): 15 s on 16 vCPUs (Intel Xeon)."]}}